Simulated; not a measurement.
{"material": "amorphous SiO₂/largely crystalline HfO₂ with an oxide layer of 75% Li and 25% Pb", "family": "dipole layers between amorphous silica and largely crystalline hafnia", "design": {"dopant": "Li", "codopant": "Pb", "share": 25}, "added_cations_1e14_per_cm2": {"Li": 5.44, "Pb": 1.81}, "method": "Learned potentials made this structure. NEP89 quenched the two films, and PET-MAD relaxed them, and then, with every mass set to 25 u, melted the middle of the stack at 5000 K, held it at 3200 K for 4.5 ps, cooled it to 1400 K in 9 ps and then to 100 K, and relaxed it. r²SCAN at 500 eV (PAW, Γ point, dipole correction) then relaxed it for up to 12 steps, towards 0.12 eV/Å. Atoms tagged 0 stayed where the potentials put them, and those tagged 2 moved as one body. The undoped stacks' and crystalline oxides' values were calculated beforehand in the DFT code, with the same PAW files. A threshold shift is the vacuum step of a blank, which is the same stack with a layer of HfO₂, less this stack's.", "check_against_measurements": "This method missed its check: for six elements, differences between mean shifts were 0.32 V off, where 0.25 was allowed and predicting no change gives 0.44. That supports a large change's direction, and not its size. The other quantities are unchecked. No measured shift was compared for Li. No measured shift was compared for Pb.", "limits": "There is no silicon channel, gate metal or fixed charge, and the layer was put at the interface by hand. The potentials have no explicit long-range electrostatics. PET-MAD's energies favour large dipoles more than r²SCAN's do, so it probably exaggerates differences between layers. The slab's free faces can set its gap. The melt's height is fixed by an assumed volume for each oxide, which the added thickness mostly repeats.", "note": "This is one small glass. Its step scatters from glass to glass by 0.6 to 1.2 V, depending on the layer, so only the mean of many is a prediction. A state's shares are as the DFT code divides it among the atoms, and another division would give other shares.", "zero_of_the_shifts": "The blank only adds HfO₂ to HfO₂, which should shift nothing, yet its vacuum step lies 0.26 ± 0.05 V from that of the stack with no layer, for an unknown cause. So the zero of these shifts is unsure by about that much, and those from the blank were mostly more negative than the measured ones.", "threshold_shift_of_all_cells_V": {"mean": -0.996, "standard_error": 0.079, "cells": 126, "mean_from_the_stack_with_no_layer": -0.726}, "r2SCAN": {"vacuum_step_hafnia_less_silica_eV": 0.363, "slab_gap_eV": 3.829, "highest_filled_state_shares": {"O": 0.95, "Si": 0.0, "Hf": 0.05, "Pb": 0.0, "Li": 0.0}, "lowest_empty_state_shares": {"O": 0.66, "Si": 0.27, "Hf": 0.0, "Pb": 0.03, "Li": 0.04}, "threshold_shift_V": -1.956, "largest_force_left_eV_per_angstrom": 0.426, "dopants": {"Li": {"effective_coordination_number": 2.65, "oxygen_bond_angstrom": 1.935, "share_of_its_oxygens_on_Si": 0.76, "share_of_its_oxygens_on_Hf": 0.47}, "Pb": {"effective_coordination_number": 4.17, "oxygen_bond_angstrom": 2.407, "share_of_its_oxygens_on_Si": 0.78, "share_of_its_oxygens_on_Hf": 0.44}}, "Si_O_Si_bridges": 42, "oxygens_on_one_Si": 12, "O_O_bonds": 0}, "structure_from_the_learned_potentials": {"cell_angstrom": [10.5, 10.5, 28.0], "elements": "O O O Si O O Si O O Si Si Si O O Si Si O Si O Si O Si Si Si O O Si O Si O O O Si Si O O Si O O Si O O Si O O O O O O O O O O Si O Si Si O O Si O O O O O O O O Si O O O O O O O Hf Hf Hf Hf Hf Hf O Hf O Hf O O O O Hf O Hf O O O Hf O O Hf O O O O O O Hf Hf O O O O Hf Hf O O O O O O O O O O Hf O O O O O Hf Hf Hf Hf O Hf O Hf O O O O O Hf Pb Li O O Pb O Li Li Li Li O O Li", "tags": "1001000010000011101111011111001000101000010000101111001100011000011101012112222121111112122211222211221111112121212121112122212122112222121212211111111111111", "positions_angstrom": [[2.74, 8.465, 14.595], [1.394, 6.51, 7.523], [8.62, 4.161, 5.265], [2.181, 7.028, 13.956], [8.257, 10.079, 8.805], [5.277, 7.773, 5.737], [3.845, 8.242, 6.305], [9.301, 0.424, 6.704], [6.361, 0.205, 10.491], [4.896, 7.31, 9.016], [1.675, 0.043, 8.891], [8.517, 4.153, 8.393], [9.757, 8.275, 7.437], [2.667, 0.768, 7.854], [7.581, 0.927, 9.716], [7.855, 3.32, 11.263], [6.241, 3.388, 11.52], [6.628, 7.547, 6.591], [4.243, 6.231, 10.059], [5.895, 9.398, 11.258], [5.514, 6.282, 12.52], [6.419, 6.462, 13.892], [4.367, 3.67, 6.308], [6.016, 9.424, 13.66], [8.201, 9.478, 17.069], [10.06, 5.68, 12.122], [9.153, 5.158, 13.371], [0.23, 9.848, 15.383], [2.022, 5.938, 6.14], [6.277, 7.185, 8.158], [8.383, 1.784, 10.9], [3.202, 4.806, 6.174], [3.911, 0.792, 6.843], [8.727, 9.536, 7.354], [6.73, 2.238, 9.16], [3.847, 7.892, 7.909], [1.85, 9.626, 15.412], [3.892, 2.138, 5.885], [4.679, 3.568, 7.897], [0.535, 7.675, 8.243], [0.061, 2.708, 6.434], [8.473, 3.801, 12.678], [7.195, 4.681, 5.936], [7.486, 8.92, 6.523], [1.434, 8.998, 8.487], [0.747, 5.16, 5.423], [1.08, 6.691, 17.021], [3.81, 9.864, 6.062], [0.24, 7.15, 9.745], [4.227, 2.378, 10.124], [5.949, 7.981, 14.43], [7.075, 9.07, 12.381], [7.202, 4.192, 7.474], [10.064, 4.243, 6.085], [7.997, 6.406, 13.423], [4.13, 5.975, 11.729], [5.148, 2.332, 8.826], [7.341, 6.294, 5.874], [0.371, 0.977, 8.69], [4.641, 3.013, 11.576], [2.203, 10.362, 10.391], [2.702, 7.331, 5.551], [9.688, 4.899, 7.536], [8.979, 2.593, 8.51], [5.714, 4.137, 5.458], [2.577, 5.796, 14.927], [3.823, 4.398, 11.824], [8.358, 4.432, 10.016], [9.943, 1.676, 7.558], [5.3, 8.43, 10.144], [5.21, 1.019, 7.839], [4.803, 9.65, 12.482], [9.99, 0.794, 22.735], [9.836, 4.976, 14.807], [9.91, 1.804, 18.795], [1.241, 3.187, 20.719], [2.993, 4.604, 21.2], [1.24, 1.942, 22.307], [8.246, 7.186, 22.31], [9.889, 5.48, 17.308], [6.493, 4.606, 21.199], [8.189, 2.905, 18.586], [4.824, 1.512, 17.065], [8.231, 8.089, 18.541], [1.974, 9.143, 16.993], [3.131, 0.371, 17.516], [6.526, 9.552, 19.078], [8.252, 8.436, 20.727], [8.14, 4.253, 17.111], [1.242, 5.715, 20.92], [9.993, 9.851, 21.213], [1.244, 8.436, 20.726], [1.218, 2.875, 18.582], [10.124, 9.558, 18.866], [9.996, 8.483, 22.689], [2.992, 8.485, 22.683], [8.242, 1.94, 22.305], [2.99, 3.237, 22.675], [6.478, 7.015, 18.679], [6.445, 5.541, 17.168], [9.991, 3.236, 22.68], [4.741, 0.466, 20.916], [9.939, 6.985, 18.844], [1.236, 1.244, 17.263], [4.62, 6.802, 16.964], [2.951, 6.986, 18.804], [4.716, 8.113, 18.619], [2.93, 5.582, 17.24], [4.744, 5.719, 20.912], [1.214, 4.145, 16.974], [6.49, 3.236, 22.671], [2.943, 4.366, 18.993], [2.99, 9.853, 21.209], [6.535, 0.258, 17.429], [2.997, 6.042, 22.728], [6.429, 4.336, 19.019], [8.244, 0.463, 20.92], [9.996, 4.321, 19.01], [8.198, 1.474, 16.97], [3.042, 1.865, 18.895], [2.992, 0.796, 22.731], [8.299, 6.758, 16.905], [1.24, 0.464, 20.922], [4.739, 3.192, 20.716], [6.491, 9.854, 21.208], [4.826, 9.483, 17.134], [6.494, 6.042, 22.727], [2.87, 0.392, 15.369], [8.248, 3.187, 20.718], [8.244, 5.716, 20.916], [9.879, 0.344, 17.279], [4.759, 3.001, 18.607], [4.74, 1.942, 22.301], [4.745, 7.189, 22.306], [9.992, 6.041, 22.732], [9.993, 4.602, 21.204], [6.496, 1.757, 18.854], [1.244, 7.188, 22.311], [4.666, 4.273, 17.044], [6.495, 8.484, 22.68], [3.048, 9.571, 19.136], [4.743, 8.441, 20.724], [6.489, 0.796, 22.729], [1.231, 8.057, 18.606], [9.805, 7.87, 11.993], [10.262, 5.45, 10.361], [0.631, 7.444, 13.773], [6.142, 0.11, 14.709], [4.929, 2.132, 14.769], [4.174, 1.919, 12.623], [2.072, 8.458, 10.374], [1.123, 4.497, 15.069], [3.312, 0.461, 11.765], [4.464, 8.198, 15.712], [2.908, 6.841, 12.411], [6.234, 5.454, 15.094], [10.033, 8.006, 15.263]]}, "structure_after_r2SCAN": {"cell_angstrom": [10.5, 10.5, 28.0], "elements": "O O O Si O O Si O O Si Si Si O O Si Si O Si O Si O Si Si Si O O Si O Si O O O Si Si O O Si O O Si O O Si O O O O O O O O O O Si O Si Si O O Si O O O O O O O O Si O O O O O O O Hf Hf Hf Hf Hf Hf O Hf O Hf O O O O Hf O Hf O O O Hf O O Hf O O O O O O Hf Hf O O O O Hf Hf O O O O O O O O O O Hf O O O O O Hf Hf Hf Hf O Hf O Hf O O O O O Hf Pb Li O O Pb O Li Li Li Li O O Li", "tags": "1001000010000011101111011111001000101000010000101111001100011000011101012112222121111112122211222211221111112121212121112122212122112222121212211111111111111", "positions_angstrom": [[2.631, 8.221, 14.113], [1.394, 6.51, 7.523], [8.62, 4.161, 5.265], [2.022, 6.83, 13.486], [8.257, 10.079, 8.805], [5.277, 7.773, 5.737], [3.845, 8.242, 6.305], [9.301, 0.424, 6.704], [6.233, 0.159, 10.325], [4.896, 7.31, 9.016], [1.675, 0.043, 8.891], [8.517, 4.153, 8.393], [9.757, 8.275, 7.437], [2.667, 0.768, 7.854], [7.526, 0.881, 9.677], [7.805, 3.255, 11.163], [6.21, 3.409, 11.466], [6.628, 7.547, 6.591], [4.301, 6.055, 9.831], [5.781, 9.418, 11.192], [5.458, 6.315, 12.199], [6.444, 6.365, 13.509], [4.367, 3.67, 6.308], [6.156, 9.329, 13.526], [8.207, 9.265, 16.427], [10.112, 5.462, 11.829], [9.187, 5.051, 13.076], [0.026, 9.652, 14.764], [2.022, 5.938, 6.14], [6.277, 7.185, 8.158], [8.314, 1.69, 10.877], [3.202, 4.806, 6.174], [3.911, 0.792, 6.843], [8.727, 9.536, 7.354], [6.736, 2.236, 9.131], [3.847, 7.892, 7.909], [1.634, 9.398, 14.789], [3.892, 2.138, 5.885], [4.679, 3.568, 7.897], [0.535, 7.675, 8.243], [0.061, 2.708, 6.434], [8.453, 3.666, 12.584], [7.195, 4.681, 5.936], [7.486, 8.92, 6.523], [1.434, 8.998, 8.487], [0.747, 5.16, 5.423], [1.103, 6.481, 16.44], [3.81, 9.864, 6.062], [0.222, 7.047, 9.673], [4.252, 2.298, 10.146], [6.071, 7.838, 14.194], [7.071, 9.025, 12.145], [7.202, 4.192, 7.474], [10.064, 4.243, 6.085], [8.028, 6.307, 13.061], [4.078, 5.882, 11.467], [5.148, 2.332, 8.826], [7.341, 6.294, 5.874], [0.371, 0.977, 8.69], [4.63, 2.975, 11.583], [2.211, 10.422, 10.396], [2.702, 7.331, 5.551], [9.688, 4.899, 7.536], [8.979, 2.593, 8.51], [5.714, 4.137, 5.458], [2.501, 5.552, 14.328], [3.744, 4.335, 11.685], [8.248, 4.397, 9.983], [9.943, 1.676, 7.558], [5.055, 8.4, 10.198], [5.21, 1.019, 7.839], [4.833, 9.664, 12.51], [9.963, 0.6, 22.077], [9.889, 4.905, 14.499], [9.887, 1.594, 18.182], [1.213, 2.993, 20.061], [2.966, 4.41, 20.543], [1.213, 1.748, 21.649], [8.219, 6.992, 21.652], [9.877, 5.295, 16.664], [6.465, 4.412, 20.542], [8.178, 2.7, 17.951], [4.798, 1.354, 16.304], [8.206, 7.915, 17.929], [1.798, 9.02, 16.382], [3.094, 0.206, 16.757], [6.475, 9.364, 18.396], [8.225, 8.242, 20.07], [8.086, 4.055, 16.487], [1.215, 5.521, 20.262], [9.966, 9.657, 20.555], [1.217, 8.242, 20.069], [1.187, 2.658, 17.943], [10.069, 9.364, 18.263], [9.969, 8.289, 22.032], [2.965, 8.291, 22.025], [8.214, 1.746, 21.647], [2.963, 3.043, 22.018], [6.449, 6.846, 18.105], [6.431, 5.385, 16.663], [9.964, 3.042, 22.023], [4.714, 0.272, 20.258], [9.907, 6.798, 18.199], [1.186, 1.088, 16.585], [4.594, 6.582, 16.377], [2.925, 6.811, 18.198], [4.667, 7.96, 17.983], [2.891, 5.38, 16.664], [4.716, 5.525, 20.254], [1.238, 3.934, 16.369], [6.462, 3.042, 22.013], [2.96, 4.161, 18.354], [2.963, 9.659, 20.551], [6.509, 0.051, 16.724], [2.97, 5.848, 22.071], [6.387, 4.151, 18.388], [8.217, 0.269, 20.263], [9.971, 4.107, 18.35], [8.194, 1.295, 16.341], [3.026, 1.647, 18.18], [2.964, 0.602, 22.074], [8.247, 6.574, 16.281], [1.212, 0.27, 20.264], [4.712, 2.998, 20.059], [6.464, 9.66, 20.551], [4.741, 9.292, 16.435], [6.466, 5.848, 22.07], [2.619, 0.156, 14.59], [8.22, 2.993, 20.061], [8.217, 5.522, 20.259], [9.854, 0.148, 16.668], [4.729, 2.771, 17.957], [4.713, 1.748, 21.643], [4.718, 6.995, 21.649], [9.965, 5.847, 22.075], [9.966, 4.408, 20.547], [6.45, 1.573, 18.158], [1.216, 6.994, 21.653], [4.69, 4.03, 16.362], [6.467, 8.29, 22.023], [3.037, 9.414, 18.443], [4.716, 8.247, 20.067], [6.462, 0.602, 22.071], [1.196, 7.869, 17.988], [9.663, 7.726, 11.609], [10.885, 5.319, 10.26], [0.486, 7.322, 13.371], [6.484, -0.014, 14.527], [5.847, 2.592, 14.536], [4.35, 2.062, 12.844], [2.405, 8.598, 10.596], [1.167, 4.192, 14.516], [3.214, 0.446, 12.734], [4.319, 7.948, 15.131], [2.781, 6.779, 11.933], [6.207, 5.212, 14.551], [9.587, 7.943, 14.789]]}, "run_times": ["melt and quench of 2 cells with the learned potential PET-MAD, 64 runs (157 atoms): 3,296 to 5,521 s each on 4 vCPUs (AMD EPYC, Intel Xeon).", "r²SCAN relaxation, 126 runs (157 atoms): 100 to 691 s each on 16 vCPUs (AMD EPYC, Intel Xeon).", "HSE06 single point, 4 runs (157 atoms): 333 to 671 s each on 16 vCPUs (AMD EPYC, Intel Xeon)."]}